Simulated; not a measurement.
{"material": "Fm-3m ZrC(100) on I4/mcm Co₂B(101)", "family": "joints between two conductors", "design": {"substrate": "Co2B", "film": "ZrC", "fit": 1}, "method": "One abrupt interface between two stoichiometric slabs in vacuum, at 0 K, with the film strained to the substrate. Each crystal was relaxed beforehand in r²SCAN+rVV10 in VASP. The learned potential PET-MAD ranked its faces and endings, and with D3 chose the arrangement, and but for a ferromagnet set the film's thinning and inner displacements and each slab's far face, which DFT holds as they are. r²SCAN+rVV10 in our DFT code (PAW, 480 eV, dipole correction) relaxed up to 6 Å on each side of the interface, and the same atoms of each slab alone, for up to three pairs of endings. The values are those of the pair with the highest work of separation less what its two cuts cost in the potential.", "check_against_measurements": {"summary": "The works were compared with published values for 30 pairs. The 6 pairs of solid elements, whose values rest on estimated surface energies, were 0.27 J/m² off (root mean square), but the 24 of a metal on a carbide, nitride or boride, mostly measured as liquid drops and then raised by 28% (the median by which the solid metals' calculated surface energies exceed their liquids' measured surface tensions), were 1.3 J/m² too high on average, and their differences hardly beat predicting none (1.15 against 1.26 J/m²). The work functions of 41 faces, nearly all of elements, were 0.31 eV off, and 0.11 eV too low on average. Works between other compounds, and the distance, are unchecked. About a fifth of the library was added after this comparison: most of its magnets, ordered alloys and semimetals, every crystal of over 24 atoms, and those with Pr, Nd or a noble gas.", "properties": {"work of separation": {"bar": "missed, with an error in a change of 1.18 J/m², against a bar of 0.45 and 1.44 for predicting no change", "least_change_taken_as_resolved": "1.45 J/m²"}, "contact potential": {"bar": "missed, with an error in a change of 0.41 eV, against a bar of 0.30 and 0.82 for predicting no change", "least_change_taken_as_resolved": "0.45 eV"}}}, "warnings": ["Nothing tests whether the two crystals would react, or whether this interface could be grown. Other faces, endings or oxygen contents can give very different values."], "substrate": {"formula": "Co2B", "space_group": "I4/mcm", "lattice_lengths_A": [4.914, 4.914, 4.244], "face": "(101)", "cells_in_the_ending": 1, "outer_planes_before_relaxing": "CoB, Co at 0.5 Å, CoB at 1.7 Å, Co at 2.1 Å", "bare_work_function_eV": 4.51}, "film": {"formula": "ZrC", "space_group": "Fm-3m", "lattice_lengths_A": [4.705, 4.705, 4.705], "face": "(100)", "cells_in_the_ending": 1, "outer_planes_before_relaxing": "ZrC, ZrC at 2.4 Å", "bare_work_function_eV": 4.04}, "fit": "6 cells of ZrC(100) on 4 of Co₂B(101), with [011] along [10-1], in 63.8 Å² and 144 atoms; the film is strained by −1.5% and −2.4% in the plane and +0.9% along its normal", "values": {"work_of_separation_J_per_m2": 3.59, "shortest_distance_across_A": 1.66, "contact_potential_eV": -0.47}, "standard_errors": {}, "definitions": {"work_of_separation_J_per_m2": "The energy to part the interface into two relaxed slabs, with the film still strained.", "shortest_distance_across_A": "The shortest distance between an atom of the substrate and one of the film.", "contact_potential_eV": "The film's work function less the substrate's, on the bare faces that join."}, "search": ["the learned potential PET-MAD, with D3's dispersion, relaxed 32 placings, and has a work of separation of 3.31 J/m² for this one", "Co₂B ends, before relaxing and in one cell of its face, in CoB, Co at 0.5 Å, CoB at 1.7 Å, Co at 2.1 Å", "ZrC ends, before relaxing and in one cell of its face, in ZrC, ZrC at 2.4 Å", "the potential has no spin, and was given Ni in place of Co", "in the search, ferromagnetic Co₂B kept its bulk's structure throughout"], "other_endings": [], "bonding": "shortest distance across 1.66 Å (C–B, the film's atom first); contacts within 1.17 times their covalent radii and 0.7 Å of both atoms' shortest: C–B 1.6 per nm² at 1.66 Å, C–Co 12.5 per nm² at 1.91–2.26 Å, Zr–B 4.7 per nm² at 2.44–2.54 Å, Zr–Co 6.3 per nm² at 2.57–2.80 Å", "structure": {"cell_A": [[5.177, 3.918, 0.0], [-5.931, 7.836, 0.0], [0.0, 0.0, 34.56]], "symbols": "Co B Co Co B Co Co B Co Co B Co Co B Co Co B Co Co B Co Co B Co Co B Co Co B Co Co B Co Co B Co Co B Co Co B Co Co B Co Co B Co Co B Co Co B Co Co B Co Co B Co Co B Co Co B Co Co B Co Co B Co Co B Co Co B Co Co B Co Co B Co Zr C Zr C Zr C Zr C Zr C Zr C Zr C Zr C Zr C Zr C Zr C Zr C Zr C Zr C Zr C Zr C Zr C Zr C Zr C Zr C Zr C Zr C Zr C Zr C Zr C Zr C Zr C Zr C Zr C Zr C", "substrate_atoms": 84, "positions_from_the_learned_potential_A": [[-0.89, 7.54, 6.52], [-0.95, 5.44, 6.78], [1.08, 5.94, 7.04], [-0.02, 4.1, 8.12], [-2.06, 4.6, 8.38], [-1.02, 6.43, 8.64], [0.97, 5.86, 9.73], [2.01, 7.68, 9.99], [-1.13, 4.27, 10.25], [-1.13, 6.34, 11.33], [0.9, 6.85, 11.59], [0.84, 4.75, 11.86], [-1.24, 4.19, 12.94], [-0.2, 6.01, 13.2], [1.83, 6.51, 13.46], [0.73, 4.67, 14.54], [-1.31, 5.17, 14.81], [-0.27, 7.0, 15.07], [1.73, 6.43, 16.15], [-2.41, 4.34, 16.41], [-0.38, 4.84, 16.67], [-4.96, 7.54, 6.52], [0.15, 9.36, 6.78], [-2.99, 5.94, 7.04], [1.08, 8.02, 8.12], [-0.95, 8.52, 8.38], [0.08, 10.34, 8.64], [-3.1, 5.86, 9.73], [-2.06, 7.68, 9.99], [-0.02, 8.19, 10.25], [-0.02, 10.26, 11.33], [-3.17, 6.85, 11.59], [-3.24, 4.75, 11.86], [-0.13, 8.11, 12.94], [-4.27, 6.01, 13.2], [-2.24, 6.51, 13.46], [-3.34, 4.67, 14.54], [-0.2, 9.09, 14.81], [-4.34, 7.0, 15.07], [-2.34, 6.43, 16.15], [-1.31, 8.25, 16.41], [0.73, 8.76, 16.67], [2.08, 3.62, 6.52], [2.01, 1.52, 6.78], [-1.88, 9.86, 7.04], [-2.99, 8.02, 8.12], [0.9, 0.68, 8.38], [1.94, 2.51, 8.64], [-1.99, 9.78, 9.73], [4.98, 3.77, 9.99], [-4.1, 8.19, 10.25], [1.83, 2.43, 11.33], [3.87, 2.93, 11.59], [-2.13, 8.67, 11.86], [-4.2, 8.11, 12.94], [2.76, 2.09, 13.2], [-1.13, 10.43, 13.46], [-2.24, 8.59, 14.54], [1.66, 1.26, 14.81], [2.7, 3.08, 15.07], [-1.24, 10.35, 16.15], [0.55, 0.42, 16.41], [-3.34, 8.76, 16.67], [-1.99, 3.62, 6.52], [3.12, 5.44, 6.78], [-0.02, 2.02, 7.04], [4.05, 4.1, 8.12], [2.01, 4.6, 8.38], [3.05, 6.43, 8.64], [-0.13, 1.94, 9.73], [0.9, 3.77, 9.99], [2.94, 4.27, 10.25], [2.94, 6.34, 11.33], [-0.2, 2.93, 11.59], [-0.27, 0.83, 11.86], [2.83, 4.19, 12.94], [-1.31, 2.09, 13.2], [0.73, 2.59, 13.46], [-0.38, 0.75, 14.54], [2.76, 5.17, 14.81], [-1.38, 3.08, 15.07], [0.62, 2.51, 16.15], [1.66, 4.34, 16.41], [3.69, 4.84, 16.67], [-2.45, 10.29, 27.96], [-0.16, 9.96, 28.04], [-0.17, 9.96, 25.65], [-2.45, 10.29, 25.69], [-2.45, 10.29, 23.31], [-0.16, 9.96, 23.31], [-0.17, 9.94, 20.94], [-2.45, 10.29, 20.91], [-2.46, 10.32, 18.63], [-0.12, 9.91, 18.48], [-0.47, 7.68, 27.96], [1.81, 7.35, 28.04], [1.81, 7.35, 25.65], [-0.47, 7.68, 25.69], [-0.47, 7.68, 23.31], [1.81, 7.35, 23.31], [1.81, 7.36, 21.08], [-0.46, 7.67, 20.91], [-0.49, 7.63, 18.64], [1.88, 7.5, 17.76], [1.5, 5.07, 27.96], [3.79, 4.74, 28.04], [3.79, 4.74, 25.65], [1.5, 5.07, 25.69], [1.51, 5.07, 23.31], [3.79, 4.74, 23.31], [3.78, 4.75, 20.96], [1.51, 5.09, 20.96], [1.52, 5.07, 18.69], [3.76, 4.78, 18.66], [-5.04, 8.33, 27.96], [-2.75, 8.0, 28.04], [-2.75, 8.01, 25.65], [-5.04, 8.33, 25.69], [-5.04, 8.33, 23.31], [-2.75, 8.0, 23.31], [-2.75, 8.02, 20.96], [-5.03, 8.33, 20.96], [-5.06, 8.35, 18.71], [-2.77, 8.02, 18.54], [-3.06, 5.72, 27.96], [-0.78, 5.39, 28.04], [-0.78, 5.39, 25.65], [-3.06, 5.72, 25.69], [-3.06, 5.72, 23.31], [-0.78, 5.39, 23.31], [-0.77, 5.38, 20.95], [-3.06, 5.71, 20.92], [-3.03, 5.76, 18.66], [-0.72, 5.37, 18.6], [-1.08, 3.11, 27.96], [1.2, 2.78, 28.04], [1.2, 2.78, 25.65], [-1.08, 3.11, 25.69], [-1.08, 3.11, 23.31], [1.2, 2.78, 23.31], [1.19, 2.79, 20.96], [-1.11, 3.11, 20.91], [-1.07, 3.1, 18.59], [1.17, 2.81, 18.55]], "relaxed_positions_A": [[-0.89, 7.54, 6.52], [-0.95, 5.44, 6.78], [1.08, 5.94, 7.04], [-0.02, 4.1, 8.12], [-2.06, 4.6, 8.38], [-1.02, 6.43, 8.64], [0.97, 5.86, 9.73], [2.01, 7.68, 9.99], [-1.13, 4.27, 10.25], [-1.13, 6.34, 11.33], [0.9, 6.85, 11.59], [0.84, 4.75, 11.86], [-1.23, 4.14, 12.95], [-0.19, 5.99, 13.19], [1.87, 6.5, 13.48], [0.75, 4.63, 14.53], [-1.21, 5.2, 14.7], [-0.21, 7.01, 15.0], [1.72, 6.43, 16.2], [-2.52, 4.27, 16.63], [-0.5, 5.0, 16.65], [-4.96, 7.54, 6.52], [0.15, 9.36, 6.78], [-2.99, 5.94, 7.04], [1.08, 8.02, 8.12], [-0.95, 8.52, 8.38], [0.08, 10.34, 8.64], [-3.1, 5.86, 9.73], [-2.06, 7.68, 9.99], [-0.02, 8.19, 10.25], [-0.02, 10.26, 11.33], [-3.17, 6.85, 11.59], [-3.24, 4.75, 11.86], [-0.13, 8.11, 12.91], [-4.27, 5.99, 13.2], [-2.23, 6.5, 13.44], [-3.29, 4.63, 14.57], [-0.18, 9.11, 14.78], [-4.3, 6.99, 15.03], [-2.29, 6.39, 16.02], [-1.22, 8.29, 16.13], [0.69, 8.87, 16.65], [2.08, 3.62, 6.52], [2.01, 1.52, 6.78], [-1.88, 9.86, 7.04], [-2.99, 8.02, 8.12], [0.9, 0.68, 8.38], [1.94, 2.51, 8.64], [-1.99, 9.78, 9.73], [4.98, 3.77, 9.99], [-4.1, 8.19, 10.25], [1.83, 2.43, 11.33], [3.87, 2.93, 11.59], [-2.13, 8.67, 11.86], [-4.2, 8.11, 12.93], [2.78, 2.11, 13.2], [-1.11, 10.44, 13.46], [-2.24, 8.59, 14.47], [1.69, 1.28, 14.91], [2.76, 3.05, 15.13], [-1.11, 10.41, 16.3], [0.64, 0.55, 16.2], [-3.17, 8.47, 16.69], [-1.99, 3.62, 6.52], [3.12, 5.44, 6.78], [-0.02, 2.02, 7.04], [4.05, 4.1, 8.12], [2.01, 4.6, 8.38], [3.05, 6.43, 8.64], [-0.13, 1.94, 9.73], [0.9, 3.77, 9.99], [2.94, 4.27, 10.25], [2.94, 6.34, 11.33], [-0.2, 2.93, 11.59], [-0.27, 0.83, 11.86], [2.84, 4.18, 12.96], [-1.29, 2.09, 13.25], [0.76, 2.58, 13.49], [-0.36, 0.74, 14.53], [2.79, 5.18, 14.87], [-1.29, 3.11, 15.22], [0.83, 2.62, 16.59], [1.72, 4.43, 16.22], [3.76, 4.8, 16.72], [-2.53, 10.32, 27.95], [-0.25, 9.99, 28.03], [-0.25, 9.99, 25.63], [-2.53, 10.32, 25.67], [-2.53, 10.32, 23.3], [-0.25, 9.99, 23.3], [-0.25, 9.98, 20.94], [-2.52, 10.31, 20.91], [-2.58, 10.33, 18.6], [-0.23, 9.96, 18.33], [-0.55, 7.7, 27.95], [1.73, 7.38, 28.03], [1.73, 7.38, 25.63], [-0.55, 7.7, 25.67], [-0.55, 7.71, 23.3], [1.73, 7.38, 23.3], [1.73, 7.39, 21.03], [-0.54, 7.71, 20.88], [-0.62, 7.67, 18.51], [1.77, 7.53, 17.86], [1.42, 5.09, 27.95], [3.71, 4.76, 28.03], [3.71, 4.77, 25.63], [1.42, 5.09, 25.67], [1.42, 5.09, 23.3], [3.71, 4.77, 23.3], [3.7, 4.77, 20.93], [1.43, 5.11, 20.92], [1.43, 5.04, 18.61], [3.69, 4.78, 18.63], [-5.12, 8.36, 27.95], [-2.83, 8.03, 28.03], [-2.84, 8.03, 25.63], [-5.12, 8.36, 25.67], [-5.12, 8.36, 23.3], [-2.84, 8.03, 23.3], [-2.84, 8.05, 20.93], [-5.12, 8.35, 20.94], [-5.15, 8.34, 18.63], [-2.88, 8.06, 18.6], [-3.14, 5.75, 27.95], [-0.86, 5.42, 28.03], [-0.86, 5.42, 25.63], [-3.14, 5.75, 25.67], [-3.14, 5.75, 23.3], [-0.86, 5.42, 23.3], [-0.84, 5.42, 20.91], [-3.15, 5.74, 20.9], [-3.11, 5.8, 18.64], [-0.79, 5.41, 18.59], [-1.17, 3.13, 27.95], [1.12, 2.81, 28.03], [1.12, 2.81, 25.63], [-1.17, 3.13, 25.67], [-1.16, 3.13, 23.3], [1.12, 2.81, 23.3], [1.11, 2.8, 20.93], [-1.19, 3.14, 20.9], [-1.17, 3.13, 18.57], [1.08, 2.81, 18.6]], "largest_force_eV_per_A": 0.072}, "run_times": ["structure search with the learned potential PET-MAD and D3 (144 atoms): 127 s on 16 vCPUs (Intel Xeon).", "r²SCAN+rVV10 relaxation of a slab in our DFT code, 3 runs (60 to 144 atoms): 47 to 2,259 s each on 16 vCPUs (AMD EPYC).", "r²SCAN+rVV10 single point of a slab in our DFT code (144 atoms): 628 s on 60 vCPUs (AMD EPYC).", "r²SCAN+rVV10 single point of a slab in our DFT code, 2 runs (60 to 84 atoms): 38 to 338 s each on 16 vCPUs (AMD EPYC)."]}